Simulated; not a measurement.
{"formula": "Sr3Ir2O7", "space_group": "I4/mmm", "property": "Mössbauer parameters", "of": {"nucleus": "193Ir"}, "method": {"name": "r²SCAN", "program": "dft", "known_error": "These runs use the DFT code's usual PAW data, as the ground state did."}, "notes": ["The hyperfine field rests on the calculated magnetic order, leaves out its orbital and dipolar parts, which can be as large, and isn't given as a value. It has hardly been tested at this nucleus, and may be several times off.", "Spin–orbit coupling is left out, which can move the gradients at and beside Ir. In our tests it moved some heavy elements' by next to nothing, and Bi's in Bi₂Se₃ by over half.", "The gradients are those of the magnetic state, whose order, uneven filling of the orbitals or slight distortion can give a site a gradient or an asymmetry that the structure's symmetry forbids.", "The gradient at Ir depends on how its open d shell is filled, which spin–orbit coupling, left out here, can change. In our tests on four salts of Fe with nearly degenerate d orbitals, the splittings were mostly 1.6 to 3 times too large.", "The remaining notes are on the crystal's structure and ground state.", "Without a U, r²SCAN can turn an insulating oxide or halide with moments into a metal.", "r²SCAN can give a metal moments that are too large, or that the real one lacks, and can choose the wrong order."], "caution": "The crystal's structure or ground state is in some doubt; see the notes after the results.", "values": {"sites": {"Ir": {"isomer_shift_mm_per_s": -1.3, "quadrupole_splitting_mm_per_s": -0.82, "Vzz_1e21_V_per_m2": -5.31, "asymmetry": 0, "Vzz_axis": "along c (towards a neighbouring O)", "contact_hyperfine_field_T": null}}}, "structure": {"cell": {"a": 3.925, "c": 20.625}, "sites": [["Sr", "2a", 0, 0, 0], ["Sr", "4e", 0, 0, 0.1849], ["Ir", "4e", 0, 0, 0.4005], ["O", "2b", 0, 0, 0.5], ["O", "4e", 0, 0, 0.3026], ["O", "8g", 0, 0.5, 0.0967]], "relaxed_in": "r²SCAN", "starting_structure": "a calculated one from the Materials Project"}, "ground_state": {"method": "r²SCAN", "program": "dft", "energy_above_hull_meV_per_atom": 66, "magnetic_order": "antiferromagnetic", "kind_of_order_is_decided_in_this_method": false}, "notes_on_the_results": {"notes": ["The parameters are for atoms at rest. Velocities are for the γ ray of 73 keV. The splitting has the sign of eQVzz, for the ground level's tabulated quadrupole moment Q of +751 mb (Stone, IAEA, INDC(NDS)-0833, 2021).", "At Ir, a coarser mesh of k-points changes the quadrupole splitting by 0.09 mm/s.", "At Ir the calculation gives a contact hyperfine field of size 34.1 T.", "By Löwdin's projections in the DFT code, Ir's d orbitals hold 7.01 electrons, and dxy + dx²−y² − (dxz + dyz)/2 − dz² is −0.11, with z along the axis of Vzz. These counts move charge from anions to cations, so they compare only between sites with like neighbours, and to about 0.03 electron. A positive imbalance makes Vzz more positive, but uneven p orbitals, which aren't counted, often outweigh it.", "The isomer shift is against Ir metal, from the density at the nucleus by a straight line that is fitted to the measured shifts of 7 sites. So few sites make the known error itself unsure, and five of them are complex ions, which we calculated in salts of our own choice.", "The remaining notes are on the crystal's structure and ground state.", "The crystal's relaxation began in space group C2/m with 12 atoms in the primitive cell, and ended within 0.03 Å of the higher symmetry of space group I4/mmm.", "Another structure of this formula, one from the Materials Project in space group Ccce, lies 36 meV per atom below the crystal.", "The magnetic order is undecided, since the lowest states are too close to rank with confidence."]}, "run_times": {"this_property": ["r²SCAN single point with electric field gradients (12 atoms, 1,152 k-points, spin-polarised): 2.0 min on 4 vCPUs (Intel Xeon).", "r²SCAN single point with electric field gradients on a coarser k-mesh as a check (12 atoms, 675 k-points, spin-polarised): 87 s on 4 vCPUs (Intel Xeon).", "r²SCAN single point (12 atoms, 675 k-points, spin-polarised): 35 s on 16 vCPUs (AMD EPYC).", "Together these used 23 vCPU-minutes."]}}